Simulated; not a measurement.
{"formula": "Y2RuRhAl", "space_group": "Imm2", "property": "plasma frequency and Fermi velocity", "method": {"name": "r²SCAN", "program": "The DFT code and BoltzTraP2 26.3.1", "known_error": "In our tests on 28 metals, its plasma frequencies missed the measured ones by 13% in the median and were mostly too high, most of all in the magnets Fe and FeSn, at 1.7 and 2.6 times the measured."}, "notes": ["BoltzTraP2 interpolated the bands from 911 irreducible k-points. The sums over the Fermi surface are at 300 K, without spin–orbit coupling. The plasma frequency is Drude's, unscreened. All electrons are taken to have one mean free path λ, which isn't calculated. Correlations that make electrons heavier are left out."], "values": {"plasma_frequency_eV": 3.89, "rms_fermi_velocity_1e5_m_per_s": 4.85, "resistivity_times_mean_free_path_1e-16_ohm_m2": 16.6, "lowest_plasma_frequency_eV": 3.13, "highest_plasma_frequency_eV": 5.01, "resistivity_times_mean_free_path_along_best_axis_1e-16_ohm_m2": 10.5, "resistivity_times_mean_free_path_along_worst_axis_1e-16_ohm_m2": 24.1}, "structure": {"cell": {"a": 3.997, "b": 8.487, "c": 5.902}, "sites": [["Y", "4d", 0, 0.2994, 0], ["Ru", "2a", 0, 0, 0.2628], ["Rh", "2a", 0, 0, 0.7447], ["Al", "2b", 0, 0.5, 0.5076]], "relaxed_in": "r²SCAN", "starting_structure": "a calculated one from the Open Quantum Materials Database"}, "ground_state": {"method": "r²SCAN", "program": "dft", "energy_above_hull_meV_per_atom": 0, "magnetic_order": "none"}, "notes_on_the_results": {"notes": ["The plasma frequency is 5.01 eV along a, 3.24 along c and 3.13 along b, with a root mean square of 3.89. On their own k-mesh, these sums have 0.49 states per eV and atom at the Fermi level.", "The resistivity times λ is 10.5 × 10⁻¹⁶ Ω m² along a, 22.5 along c and 24.1 along b, with a harmonic mean of 16.6."]}, "run_times": {"this_property": ["r²SCAN single point with band energies, 4 runs (5 atoms, 576 k-points): from 24 s to 28 s (both of those: bands at 320 k-points) on 4 vCPUs (AMD EPYC), summing to 1.8 min.", "r²SCAN single point with band energies (5 atoms, 576 k-points, bands at 911 k-points): 17 s on 16 vCPUs (AMD EPYC).", "BoltzTraP2, band interpolation and Boltzmann transport, 3 runs (5 atoms, 4 bands): from 4 s (136 irreducible k-points) to 7 s (911 irreducible k-points) on 4 vCPUs (Intel Xeon), summing to 16 s.", "Together these used 13 vCPU-minutes."]}}